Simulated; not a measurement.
{"formula": "Fe2Ni8Sn", "space_group": "C2/m", "property": "plasma frequency and Fermi velocity", "method": {"name": "r²SCAN", "program": "The DFT code and BoltzTraP2 26.3.1", "known_error": "In our tests on 28 metals, its plasma frequencies missed the measured ones by 13% in the median and were mostly too high, most of all in the magnets Fe and FeSn, at 1.7 and 2.6 times the measured."}, "notes": ["BoltzTraP2 interpolated the bands from 9898 irreducible k-points. The sums over the Fermi surface are at 300 K, without spin–orbit coupling. The plasma frequency is Drude's, unscreened. All electrons are taken to have one mean free path λ, which isn't calculated. Correlations that make electrons heavier are left out.", "These are the figures of the magnetic order that is given, and can change much with that order.", "The remaining notes are on the crystal's structure and ground state.", "r²SCAN puts the magnetic metals Cr, Fe and Co too low in energy beside many of their compounds, so one that has been made can seem unstable, most of all where that element is among its competing phases.", "r²SCAN can give a metal moments that are too large, or that the real one lacks, and can choose the wrong order."], "values": {"plasma_frequency_eV": 4.87, "rms_fermi_velocity_1e5_m_per_s": 3.81, "resistivity_times_mean_free_path_1e-16_ohm_m2": 11.3, "lowest_plasma_frequency_eV": 4.53, "highest_plasma_frequency_eV": 5.18, "resistivity_times_mean_free_path_along_best_axis_1e-16_ohm_m2": 9.48, "resistivity_times_mean_free_path_along_worst_axis_1e-16_ohm_m2": 13.0, "spin_polarisation_of_current_percent": 81}, "structure": {"cell": {"a": 12.897, "b": 3.6, "c": 5.697, "beta": 105.81}, "sites": [["Fe", "4i", 0.2742, 0, 0.352], ["Ni", "4i", 0.0951, 0, 0.4669], ["Ni", "4i", 0.1852, 0, 0.9104], ["Ni", "4i", 0.3547, 0, 0.801], ["Ni", "4i", 0.4522, 0, 0.2857], ["Sn", "2a", 0, 0, 0]], "relaxed_in": "r²SCAN", "starting_structure": "a calculated one from the Alexandria database"}, "ground_state": {"method": "r²SCAN", "program": "dft", "energy_above_hull_meV_per_atom": 78, "magnetic_order": "ferromagnetic"}, "notes_on_the_results": {"notes": ["The plasma frequency is 5.18 eV along b, 4.87 at 20° from the normal to the ab plane and 4.53 at 20° from a, with a root mean square of 4.87.", "The resistivity times λ is 9.48 × 10⁻¹⁶ Ω m² along b, 12.0 at 2° from c and 13.0 at 2° from the normal to the bc plane, with a harmonic mean of 11.3.", "The mean plasma frequency is 4.63 eV for the majority spin and 1.51 eV for the minority spin, which add in squares. In these sums the two spins have 0.17 and 0.55 states per eV and atom, with root-mean-square velocities of 7.38 and 1.36 × 10⁵ m/s. With one relaxation time, the current's spin polarisation is 81%, in favour of the majority spin."]}, "run_times": {"this_property": ["r²SCAN single point with band energies, 47 runs (11 atoms, 768 k-points, spin-polarised): from 28 s (bands at 168 k-points) to 2.0 min (bands at 381 k-points) on 16 vCPUs, summing to 47 min.", "BoltzTraP2, band interpolation and Boltzmann transport, 3 runs (11 atoms, 14 bands): from 24 s (168 irreducible k-points) to 31 s (1,217 irreducible k-points) on 4 vCPUs, summing to 81 s.", "BoltzTraP2, band interpolation and Boltzmann transport, 2 runs (11 atoms, 14 bands): 56 s (3,724 irreducible k-points) and 6.1 min (9,898 irreducible k-points) on 32 vCPUs (Intel Xeon).", "Together these used 16 vCPU-hours."]}}